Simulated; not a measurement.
{"series": "CCHCH2CCCHCHC* → CCH2CHC* + CCHCHC* on Ru(0001)", "what_changes": "the layer that covers the face", "about": "These values are gathered from the members' own records, and the series may have further members that aren't given here. A pair of members is compared in the methods that have both. The methods disagree on it if two put it in opposite orders, each by more than any stated margin, and it's otherwise too close to tell if one is within that margin. Signs are counted likewise. A percentage is null where the mean size is within the margin. Agreement between methods doesn't show that they're right.", "quantities": [{"quantity": "the top above the reactants, in eV", "methods_and_checks": ["Plane-wave PAW DFT. rev-vdW-DF2 made the structures and vibrations, from starts that learned potentials proposed, and r²SCAN+rVV10, optB88-vdW and RPBE are single points on those structures. optB88-vdW is close kin to rev-vdW-DF2, so their agreement shows little. RPBE has no dispersion, so it binds large fragments too weakly, to the slab and to each other. A star marks what is adsorbed. Energies are electronic, with no zero-point energy unless they say so. PET-MAD ran with D3 dispersion. A covered cell keeps its whole layer, and no barrier to getting through that is counted. Against 15 barriers of small molecules on Ru, Rh, Ir and NiAl, derived from measurements (three are those of functionals that match molecular beams, one of them RPBE), the mean absolute error was 0.41 eV (46% of the mean size) in rev-vdW-DF2, 0.50 (55%) in r²SCAN+rVV10, 0.35 (39%) in optB88-vdW and 0.16 (18%) in RPBE. On average rev-vdW-DF2 put the 7 from the gas 0.56 eV (77%) too low, the 5 splittings on the surface 0.29 eV (31%) too low and the 3 recombinations 0.28 eV (22%) too high. In rev-vdW-DF2, 29 differences between them of over 0.2 eV (0.87 on average) were 58% off, and 86% had the right sign. So rev-vdW-DF2 missed our pass mark (0.2 eV and 25%, with differences under 50% off and 85% right in sign). RPBE met it. Trends between faces are barely tested. No measured case had a halogen, a precursor or a large ligand, or was on Mo or a silicide. That check is of clean faces. Among spectators only two values were checked, water's binding among O on Ru and CO's barrier to burning among O on Rh (with 0.44 of a layer, against the measured 0.5), and the mean absolute error was 0.18 eV (20% of the mean size) in rev-vdW-DF2, 0.33 (37%) in r²SCAN+rVV10, 0.18 (21%) in optB88-vdW and 0.27 (30%) in RPBE. These are too few for a pass."], "members": [{"member": "none", "rev-vdW-DF2": 0.86, "r²SCAN+rVV10": 0.9, "optB88-vdW": 0.92, "RPBE": 0.88}, {"member": "CN*, 2 in the cell, or 2.0 a nm²", "note": "Its own record lists doubts.", "rev-vdW-DF2": 0.87, "r²SCAN+rVV10": 0.89, "optB88-vdW": 0.9, "RPBE": 0.89}], "agreement": {"margin": 0.05, "all methods but RPBE": {"on_each_member's_sign": {"agree": 2, "disagree": 0}, "on_each_pair's_order": {"agree": 0, "disagree": 0, "too_close_to_tell": 1}}, "all methods": {"on_each_member's_sign": {"agree": 2, "disagree": 0}, "on_each_pair's_order": {"agree": 0, "disagree": 0, "too_close_to_tell": 1}}, "r²SCAN+rVV10 against rev-vdW-DF2": {"on_each_member's_sign": {"agree": 2, "disagree": 0}, "on_each_pair's_order": {"agree": 0, "disagree": 0, "too_close_to_tell": 1}, "mean_difference": 0.03, "mean_absolute_difference_as_percent_of_the_mean_size": 3.5, "mean_absolute_difference_in_changes_between_members_as_percent_of_their_mean_size": null}, "optB88-vdW against rev-vdW-DF2": {"on_each_member's_sign": {"agree": 2, "disagree": 0}, "on_each_pair's_order": {"agree": 0, "disagree": 0, "too_close_to_tell": 1}, "mean_difference": 0.045, "mean_absolute_difference_as_percent_of_the_mean_size": 5.2, "mean_absolute_difference_in_changes_between_members_as_percent_of_their_mean_size": null}, "RPBE against rev-vdW-DF2": {"on_each_member's_sign": {"agree": 2, "disagree": 0}, "on_each_pair's_order": {"agree": 0, "disagree": 0, "too_close_to_tell": 1}, "mean_difference": 0.02, "mean_absolute_difference_as_percent_of_the_mean_size": 2.3, "mean_absolute_difference_in_changes_between_members_as_percent_of_their_mean_size": null}}}]}